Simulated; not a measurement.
{"material": "amorphous SiO₂/largely crystalline HfO₂ with an oxide layer of 75% Nb and 25% Dy", "family": "dipole layers between amorphous silica and largely crystalline hafnia", "design": {"dopant": "Dy", "codopant": "Nb", "share": 75}, "added_cations_1e14_per_cm2": {"Dy": 1.81, "Nb": 5.44}, "method": "Learned potentials made this structure. NEP89 quenched the two films, and PET-MAD relaxed them, and then, with every mass set to 25 u, melted the middle of the stack at 5000 K, held it at 3200 K for 4.5 ps, cooled it to 1400 K in 9 ps and then to 100 K, and relaxed it. r²SCAN in our DFT code at 500 eV (PAW, Γ point, dipole correction) then relaxed it for up to 12 steps, towards 0.12 eV/Å. Atoms tagged 0 stayed where the potentials put them, and those tagged 2 moved as one body. The undoped stacks' and crystalline oxides' values were calculated beforehand in our DFT code, with the same PAW files. A threshold shift is the vacuum step of a blank, which is the same stack with a layer of HfO₂, less this stack's. The learned potential is poor for open 4f shells, so it melted Y in place of Dy, and only the DFT relaxation tells the two apart. There Dy is trivalent, with its 4f electrons held in the core, so their levels are left out of the gap.", "check_against_measurements": "This method missed its check: for six elements, differences between mean shifts were 0.32 V off, where 0.25 was allowed and predicting no change gives 0.44. That supports a large change's direction, and not its size. The other quantities are unchecked. Measured with Dy alone, in other stacks: about −0.25 V from a 1 nm cap, of which an unknown share reached the interface (Van Elshocht et al., Journal of Vacuum Science and Technology B 27, 209, 2009). No measured shift was compared for Nb.", "limits": "There is no silicon channel, gate metal or fixed charge, and the layer was put at the interface by hand. The potentials have no explicit long-range electrostatics. PET-MAD's energies favour large dipoles more than r²SCAN's do, so it probably exaggerates differences between layers. The slab's free faces can set its gap. The melt's height is fixed by an assumed volume for each oxide, which the added thickness mostly repeats.", "note": "This is one small glass. Its step scatters from glass to glass by 0.6 to 1.2 V, depending on the layer, so only the mean of many is a prediction. A state's shares are as our DFT code divides it among the atoms, and another division would give other shares.", "caution": "Some of these results are doubtful; see the notes after them.", "zero_of_the_shifts": "The blank only adds HfO₂ to HfO₂, which should shift nothing, yet its vacuum step lies 0.26 ± 0.05 V from that of the stack with no layer, for an unknown cause. So the zero of these shifts is unsure by about that much, and those from the blank were mostly more negative than the measured ones. This layer's mean shift is negative from the blank and positive from the stack with no layer, so the calculation doesn't show which way it moves a threshold.", "threshold_shift_of_all_cells_V": {"mean": -0.151, "standard_error": 0.07, "cells": 128, "mean_from_the_stack_with_no_layer": 0.113}, "r2SCAN": {"vacuum_step_hafnia_less_silica_eV": -0.247, "slab_gap_eV": 3.538, "highest_filled_state_shares": {"O": 0.95, "Si": 0.0, "Hf": 0.05, "Nb": 0.0, "Dy": 0.0}, "lowest_empty_state_shares": {"O": 0.31, "Si": 0.0, "Hf": 0.01, "Nb": 0.66, "Dy": 0.01}, "threshold_shift_V": -1.246, "largest_force_left_eV_per_angstrom": 0.332, "dopants": {"Dy": {"effective_coordination_number": 4.88, "oxygen_bond_angstrom": 2.229, "share_of_its_oxygens_on_Si": 0.0, "share_of_its_oxygens_on_Hf": 0.4}, "Nb": {"effective_coordination_number": 3.89, "oxygen_bond_angstrom": 1.875, "share_of_its_oxygens_on_Si": 0.0, "share_of_its_oxygens_on_Hf": 0.48}}, "Si_O_Si_bridges": 48, "oxygens_on_one_Si": 0, "O_O_bonds": 0}, "HSE06_on_that_structure": {"vacuum_step_hafnia_less_silica_eV": -0.314, "slab_gap_eV": 4.691}, "structure_from_the_learned_potentials": {"cell_angstrom": [10.5, 10.5, 30.0], "elements": "O Si Si O O Si Si O O Si O O Si O O O O O Si O O O O O O O O O Si O O Si O O O Si Si O O O Si O O O Si O O Si O O Si Si Si O Si O O O O Si O O Si Si Si O Si Si O O O O Hf Hf O Hf Hf O O O Hf Hf O O O O O O O O O O Hf O O O Hf Hf Hf O O O O O O Hf O Hf O O O O O O O O O Hf Hf Hf O O O Hf O O O Hf O O Hf Hf Hf O O Hf O O Hf O O Hf O Hf Nb O O O O O O O O O O Nb O Nb O Nb O O O Dy Nb O Dy O O Nb", "tags": "10001011111010010011000010101010111011110000100001011100011010100010011012111211221212221212222112122111222112121122222121111112121121222211112211111111111111111111111111", "positions_angstrom": [[10.208, 0.057, 10.145], [2.773, 7.508, 6.231], [5.548, 6.995, 7.035], [3.584, 1.217, 7.976], [2.545, 1.383, 10.323], [3.217, 6.475, 8.742], [10.36, 5.036, 10.748], [2.838, 2.865, 12.414], [3.427, 0.224, 12.489], [4.556, 9.802, 11.756], [8.241, 2.522, 9.365], [2.497, 7.604, 7.831], [2.383, 1.371, 11.948], [8.548, 8.969, 6.073], [0.393, 4.509, 6.81], [10.343, 8.978, 12.325], [6.854, 7.806, 7.547], [10.115, 5.268, 9.173], [3.925, 1.047, 9.526], [4.419, 10.104, 10.148], [9.142, 8.653, 8.644], [6.147, 5.694, 6.274], [2.276, 0.732, 5.844], [8.913, 0.657, 7.61], [1.358, 4.491, 11.05], [10.33, 0.14, 5.466], [8.149, 1.237, 15.057], [8.212, 4.478, 7.517], [10.18, 10.483, 11.779], [4.796, 1.503, 5.694], [9.19, 4.04, 11.286], [2.027, 4.667, 6.764], [3.087, 6.835, 10.282], [8.646, 0.202, 12.328], [5.134, 2.066, 9.932], [0.05, 9.358, 9.064], [5.296, 3.674, 9.687], [0.841, 0.984, 12.321], [6.097, 10.263, 12.239], [1.922, 7.589, 12.431], [6.69, 4.342, 6.974], [7.545, 0.778, 5.35], [4.416, 7.71, 6.079], [2.776, 3.269, 6.354], [7.304, 0.609, 11.497], [5.593, 3.934, 8.117], [2.401, 5.958, 5.796], [9.656, 5.201, 7.625], [9.346, 6.672, 7.014], [7.261, 2.198, 11.76], [8.824, 0.057, 6.078], [2.884, 4.258, 11.571], [0.582, 7.79, 11.545], [0.855, 8.3, 10.014], [1.202, 10.078, 6.171], [2.55, 5.073, 8.252], [4.798, 6.534, 8.396], [10.198, 6.45, 11.513], [3.917, 4.224, 10.306], [6.364, 1.635, 6.107], [6.593, 4.283, 10.469], [6.475, 1.238, 7.689], [7.865, 3.313, 10.744], [3.366, 1.736, 6.461], [7.773, 1.135, 8.673], [0.888, 9.844, 7.762], [3.322, 7.033, 11.86], [8.456, 7.984, 7.339], [6.737, 3.186, 5.862], [4.595, 7.031, 19.01], [7.385, 0.18, 9.939], [1.851, 8.677, 5.578], [4.592, 3.223, 20.446], [4.556, 2.247, 24.224], [8.069, 9.983, 19.141], [8.108, 3.332, 20.492], [0.966, 8.651, 20.502], [2.804, 1.098, 24.648], [1.149, 10.274, 19.229], [4.449, 2.556, 15.641], [2.802, 10.164, 23.121], [6.308, 10.163, 23.119], [7.918, 7.247, 19.081], [4.555, 3.5, 22.642], [6.848, 3.46, 16.409], [6.307, 8.79, 24.589], [9.805, 8.789, 24.6], [8.066, 8.752, 22.638], [6.311, 9.91, 21.009], [2.803, 6.351, 24.65], [6.393, 2.131, 20.664], [4.555, 0.775, 22.833], [9.803, 4.909, 23.125], [8.055, 6.028, 22.83], [6.306, 1.098, 24.647], [2.884, 9.862, 20.987], [8.019, 8.562, 20.589], [4.555, 7.497, 24.221], [2.951, 5.77, 19.129], [1.047, 8.751, 22.638], [8.057, 3.502, 22.641], [9.787, 9.949, 20.985], [6.44, 5.875, 17.16], [5.089, 10.239, 15.006], [1.054, 0.779, 22.832], [2.802, 4.911, 23.128], [4.554, 6.025, 22.835], [0.994, 3.41, 20.439], [6.326, 4.641, 20.961], [6.306, 3.539, 24.595], [2.732, 2.174, 20.48], [8.057, 0.778, 22.829], [7.978, 5.601, 14.756], [9.824, 7.371, 20.907], [1.054, 3.5, 22.645], [2.801, 8.791, 24.589], [6.305, 6.35, 24.648], [8.057, 2.245, 24.223], [6.305, 4.912, 23.124], [6.331, 5.995, 19.342], [4.556, 8.75, 22.638], [3.046, 0.407, 17.176], [2.554, 7.374, 20.423], [6.352, 0.617, 19.3], [8.117, 4.716, 18.995], [9.822, 2.154, 20.676], [9.755, 4.665, 20.987], [8.056, 7.497, 24.22], [10.456, 8.112, 18.654], [9.801, 3.537, 24.599], [9.826, 0.664, 19.242], [3.002, 0.577, 19.223], [1.052, 7.498, 24.222], [2.879, 4.634, 20.896], [9.802, 6.346, 24.65], [9.805, 10.159, 23.123], [9.805, 1.094, 24.65], [1.052, 6.026, 22.834], [4.493, 8.428, 20.528], [4.667, 1.858, 18.819], [4.673, 9.832, 19.081], [9.671, 6.143, 19.297], [2.805, 3.54, 24.6], [1.054, 2.244, 24.227], [8.115, 5.247, 16.43], [1.445, 2.319, 15.698], [2.185, 6.972, 17.653], [9.786, 0.019, 17.195], [3.561, 6.206, 15.333], [4.734, 4.553, 18.913], [9.414, 3.502, 16.643], [0.868, 5.125, 15.693], [3.478, 5.518, 12.446], [6.249, 7.391, 20.886], [0.927, 5.031, 19.127], [1.05, 3.464, 16.891], [4.436, 8.209, 12.099], [9.839, 8.662, 16.864], [9.454, 6.416, 17.148], [8.042, 2.108, 16.669], [8.139, 1.966, 18.705], [8.264, 8.615, 15.879], [0.721, 8.243, 15.639], [4.711, 4.578, 16.455], [1.877, 6.641, 15.911], [2.738, 4.295, 17.417], [7.166, 9.929, 14.643], [0.738, 2.38, 18.566], [6.459, 0.743, 17.12], [4.617, 0.914, 16.361]]}, "structure_after_r2SCAN": {"cell_angstrom": [10.5, 10.5, 30.0], "elements": "O Si Si O O Si Si O O Si O O Si O O O O O Si O O O O O O O O O Si O O Si O O O Si Si O O O Si O O O Si O O Si O O Si Si Si O Si O O O O Si O O Si Si Si O Si Si O O O O Hf Hf O Hf Hf O O O Hf Hf O O O O O O O O O O Hf O O O Hf Hf Hf O O O O O O Hf O Hf O O O O O O O O O Hf Hf Hf O O O Hf O O O Hf O O Hf Hf Hf O O Hf O O Hf O O Hf O Hf Nb O O O O O O O O O O Nb O Nb O Nb O O O Dy Nb O Dy O O Nb", "tags": "10001011111010010011000010101010111011110000100001011100011010100010011012111211221212221212222112122111222112121122222121111112121121222211112211111111111111111111111111", "positions_angstrom": [[10.23, 0.069, 10.125], [2.773, 7.508, 6.231], [5.548, 6.995, 7.035], [3.584, 1.217, 7.976], [2.571, 1.33, 10.303], [3.217, 6.475, 8.742], [10.397, 4.983, 10.742], [2.936, 2.766, 12.398], [3.444, 0.072, 12.402], [4.63, 9.738, 11.64], [8.232, 2.51, 9.382], [2.497, 7.604, 7.831], [2.441, 1.288, 11.928], [8.548, 8.969, 6.073], [0.393, 4.509, 6.81], [10.344, 8.96, 12.25], [6.854, 7.806, 7.547], [10.115, 5.268, 9.173], [3.953, 1.031, 9.51], [4.484, 10.085, 10.043], [9.142, 8.653, 8.644], [6.147, 5.694, 6.274], [2.276, 0.732, 5.844], [8.913, 0.657, 7.61], [1.343, 4.306, 11.014], [10.33, 0.14, 5.466], [8.46, 2.609, 14.448], [8.212, 4.478, 7.517], [10.215, 10.479, 11.762], [4.796, 1.503, 5.694], [9.171, 4.052, 11.286], [2.027, 4.667, 6.764], [3.04, 6.759, 10.303], [8.696, 0.289, 12.286], [5.159, 2.051, 9.915], [0.05, 9.358, 9.064], [5.293, 3.661, 9.689], [0.891, 0.952, 12.308], [6.116, 10.271, 12.163], [2.005, 7.725, 12.399], [6.69, 4.342, 6.974], [7.545, 0.778, 5.35], [4.416, 7.71, 6.079], [2.776, 3.269, 6.354], [7.329, 0.563, 11.435], [5.593, 3.934, 8.117], [2.401, 5.958, 5.796], [9.656, 5.201, 7.625], [9.346, 6.672, 7.014], [7.238, 2.156, 11.751], [8.824, 0.057, 6.078], [2.872, 4.172, 11.566], [0.638, 7.791, 11.503], [0.877, 8.292, 9.97], [1.202, 10.078, 6.171], [2.55, 5.073, 8.252], [4.798, 6.534, 8.396], [10.364, 6.395, 11.518], [3.908, 4.185, 10.296], [6.364, 1.635, 6.107], [6.583, 4.265, 10.48], [6.475, 1.238, 7.689], [7.854, 3.304, 10.764], [3.366, 1.736, 6.461], [7.773, 1.135, 8.673], [0.888, 9.844, 7.762], [3.393, 7.004, 11.899], [8.456, 7.984, 7.339], [6.737, 3.186, 5.862], [4.843, 8.492, 18.264], [7.423, 0.13, 9.892], [1.851, 8.677, 5.578], [4.824, 4.697, 19.689], [4.784, 3.69, 23.476], [8.291, 11.421, 18.402], [8.328, 4.767, 19.752], [1.203, 10.069, 19.779], [3.033, 2.541, 23.9], [1.361, 11.712, 18.556], [4.653, 3.955, 14.927], [3.031, 11.607, 22.372], [6.536, 11.605, 22.37], [8.192, 8.684, 18.324], [4.784, 4.942, 21.894], [7.045, 4.936, 15.61], [6.536, 10.233, 23.84], [10.034, 10.232, 23.852], [8.295, 10.194, 21.889], [6.514, 11.349, 20.248], [3.032, 7.794, 23.901], [6.604, 3.576, 19.894], [4.784, 2.218, 22.085], [10.031, 6.352, 22.376], [8.283, 7.47, 22.081], [6.535, 2.54, 23.899], [3.132, 11.285, 20.25], [8.254, 9.99, 19.848], [4.783, 8.94, 23.472], [3.194, 7.224, 18.335], [1.276, 10.194, 21.889], [8.286, 4.944, 21.892], [9.998, 11.38, 20.235], [6.642, 7.344, 16.389], [5.116, 11.606, 14.575], [1.283, 2.221, 22.083], [3.03, 6.353, 22.379], [4.782, 7.467, 22.086], [1.221, 4.858, 19.703], [6.534, 6.088, 20.199], [6.535, 4.982, 23.847], [2.974, 3.635, 19.738], [8.286, 2.221, 22.08], [8.271, 7.028, 14.002], [10.048, 8.813, 20.159], [1.283, 4.943, 21.896], [3.03, 10.233, 23.84], [6.534, 7.792, 23.899], [8.286, 3.688, 23.474], [6.534, 6.354, 22.376], [6.569, 7.451, 18.573], [4.785, 10.192, 21.889], [3.081, 1.944, 16.521], [2.791, 8.816, 19.612], [6.583, 2.044, 18.555], [8.326, 6.142, 18.246], [10.038, 3.596, 19.951], [9.988, 6.106, 20.225], [8.285, 8.94, 23.472], [10.886, 9.408, 17.912], [10.029, 4.98, 23.85], [10.051, 2.095, 18.517], [3.193, 2.024, 18.54], [1.28, 8.941, 23.473], [3.13, 6.086, 20.129], [10.03, 7.788, 23.901], [10.034, 11.602, 22.374], [10.034, 2.537, 23.901], [1.281, 7.469, 22.085], [4.739, 9.881, 19.771], [4.898, 3.285, 17.995], [4.887, 11.29, 18.297], [9.917, 7.547, 18.572], [3.034, 4.983, 23.852], [1.283, 3.687, 23.478], [8.334, 6.729, 15.687], [1.536, 3.677, 14.966], [2.664, 8.255, 16.627], [10.116, 1.297, 16.519], [3.782, 7.341, 14.244], [4.963, 6.008, 18.128], [9.622, 4.98, 15.926], [1.089, 6.499, 14.932], [3.407, 5.455, 12.428], [6.495, 8.835, 20.122], [1.189, 6.468, 18.369], [1.262, 4.853, 16.161], [4.569, 8.14, 11.844], [10.176, 9.965, 16.173], [9.758, 7.767, 16.439], [8.26, 3.622, 15.946], [8.372, 3.41, 17.95], [8.497, 9.877, 15.392], [0.974, 9.579, 14.845], [4.916, 5.981, 15.68], [2.138, 7.971, 14.916], [2.97, 5.584, 16.671], [7.258, 11.322, 14.514], [0.931, 3.808, 17.855], [6.73, 2.133, 16.36], [4.723, 2.395, 15.818]]}, "notes_on_the_results": {"known_limit": "Where our DFT code holds a lanthanide's 4f shell in the core, it uses pslibrary's PAW files with an added f projector. That projector was set by agreement with VASP, so a repeat in VASP isn't wholly independent. "}, "run_times": ["melt and quench of 2 cells with the learned potential PET-MAD, 64 runs (170 atoms): 2,602 to 6,623 s each on 4 vCPUs (AMD EPYC, Intel Xeon).", "r²SCAN relaxation in our DFT code, 128 runs (170 atoms): 112 to 731 s each on 16 vCPUs (AMD EPYC, Intel Xeon).", "HSE06 single point in our DFT code, 4 runs (170 atoms): 587 to 910 s each on 16 vCPUs (AMD EPYC, Intel Xeon)."]}